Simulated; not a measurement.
{"formula": "Ca5TiN4F2", "space_group": "Amm2", "property": "electric field gradients and quadrupole couplings", "method": {"name": "r²SCAN", "program": "dft", "known_error": "In our tests on 74 crystals, 83 quadrupole couplings of various elements lay typically 10% from the measured ones, and within 25% four times in five, though small ones can be far off."}, "notes": ["The gradients are for atoms at rest. Vzz is the tensor's principal value of largest size. A coupling is the size of eQVzz/h, for the isotope's tabulated quadrupole moment Q (Stone, IAEA, INDC(NDS)-0833, 2021). A site's number counts its element's sites in the structure's order.", "The remaining notes are on the crystal's structure and ground state.", "The gap in r²SCAN is typically 20 to 30% too narrow, by our tests."], "caution": "Some of these results are doubtful; see the notes after them.", "values": {"sites": {"Ca1": {"Vzz_1e21_V_per_m2": -5.66, "asymmetry": 0.52, "isotope": "43Ca", "quadrupole_coupling_size_MHz": 5.59, "highest_NQR_line_MHz": 1.16}, "Ca2": {"Vzz_1e21_V_per_m2": -3.6, "asymmetry": 0.81, "isotope": "43Ca", "quadrupole_coupling_size_MHz": 3.55, "highest_NQR_line_MHz": 0.708}, "Ti": {"Vzz_1e21_V_per_m2": -0.99, "asymmetry": 0.27, "isotope": "49Ti", "quadrupole_coupling_size_MHz": 5.93, "highest_NQR_line_MHz": 1.26}, "N1": {"Vzz_1e21_V_per_m2": 1.38, "asymmetry": 0.85, "Vzz_axis": "along b", "isotope": "14N", "quadrupole_coupling_size_MHz": 0.68, "highest_NQR_line_MHz": 0.655}, "N2": {"Vzz_1e21_V_per_m2": 1.36, "asymmetry": 0.91, "Vzz_axis": "along a", "isotope": "14N", "quadrupole_coupling_size_MHz": 0.673, "highest_NQR_line_MHz": 0.658}, "F": {"Vzz_1e21_V_per_m2": -0.88, "asymmetry": 0.62}}}, "structure": {"cell": {"a": 6.901, "b": 9.492, "c": 5.704}, "sites": [["Ca", "2a", 0, 0, 0], ["Ca", "8f", 0.2797, 0.1834, 0.4859], ["Ti", "2b", 0.5, 0, 0.0089], ["N", "4c", 0.2716, 0, 0.2116], ["N", "4e", 0.5, 0.1626, 0.8038], ["F", "4d", 0, 0.1962, 0.7547]], "relaxed_in": "r²SCAN", "starting_structure": "a calculated one from the Alexandria database"}, "ground_state": {"method": "r²SCAN", "program": "dft", "energy_above_hull_meV_per_atom": 106, "magnetic_order": "none"}, "notes_on_the_results": {"notes": ["By Löwdin's projections, N1's p orbital along the axis of Vzz holds 1.43 electrons, and the two across it 1.45 each on average; N2's p orbital along the axis of Vzz holds 1.43 electrons, and the two across it 1.44 each on average. These counts move charge from anions to cations, so they compare only between sites with like neighbours, and to about 0.03 electron. In our tests an imbalance of under 0.2 electron followed the gradient poorly.", "Where the asymmetry is near 1, Vzz's sign and axis say little."]}, "run_times": {"this_property": ["r²SCAN single point with electric field gradients (12 atoms, 192 k-points): 19 s on 4 vCPUs (AMD EPYC).", "r²SCAN single point (12 atoms, 192 k-points): 26 s on 4 vCPUs (AMD EPYC).", "Together these used 3.0 vCPU-minutes."]}}